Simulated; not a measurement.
{"formula": "ZnSbF5", "space_group": "P2_1/c", "property": "effective masses", "method": {"name": "r²SCAN without spin–orbit coupling or phonons, as the bare bands' conductivity masses, averaged over each edge's carriers at 300 K", "program": "The DFT code and BoltzTraP2 26.3.1", "known_error": "We have no test on bands as narrow as its holes', whose masses depend strongly on the functional, and whose real carriers often hop as small polarons, while in our tests the electrons' masses of 12 semiconductors were 8% off HSE06's."}, "notes": ["A carrier's mass is the harmonic mean over directions.", "The distance to the next band is the least at one k-point, among the states within 0.1 eV of the edge.", "Spin–orbit coupling on its heavy atoms can change the masses markedly.", "Coordinates of k are in the reciprocal axes of the conventional cell.", "The remaining notes are on the crystal's structure and ground state.", "The gap of a halide in r²SCAN is typically 25 to 35% too narrow, by our tests."], "caution": "The crystal's structure or ground state is in some doubt; see the notes after the results.", "values": {"electron_mass_mₑ": 0.84, "electron_masses_by_direction_mₑ": {"along b": 0.79, "along c": 0.8, "normal to the bc plane": 0.95}, "electron_density_of_states_mass_mₑ": 0.83, "effective_density_of_conduction_states_at_300_K_per_cm3": 1.9e+19, "conduction_bottom_at": "zone-boundary point k = (0.5, 0, 0)", "distance_to_the_next_conduction_band_eV": 0.72, "hole_mass_mₑ": 3.1, "hole_masses_by_direction_mₑ": {"at 14° from c": 1.6, "along b": 4.8, "at 14° from the normal to the bc plane": 7.9}, "hole_density_of_states_mass_mₑ": 4.0, "effective_density_of_valence_states_at_300_K_per_cm3": 2e+20, "valence_top_at": "zone-boundary point k = (0.5, 0, 0)", "distance_to_the_next_valence_band_eV": 0.0}, "structure": {"cell": {"a": 5.619, "b": 9.998, "c": 8.173, "beta": 121.73}, "sites": [["Zn", "4e", 0.0369, 0.0218, 0.3116], ["Sb", "4e", 0.4487, 0.7246, 0.6708], ["F", "4e", 0.1335, 0.6063, 0.039], ["F", "4e", 0.1982, 0.6799, 0.3926], ["F", "4e", 0.2088, 0.5679, 0.6816], ["F", "4e", 0.3111, 0.0825, 0.8497], ["F", "4e", 0.3515, 0.1484, 0.442]], "relaxed_in": "r²SCAN", "starting_structure": "a calculated one from the Alexandria database"}, "ground_state": {"method": "r²SCAN", "program": "dft", "energy_above_hull_meV_per_atom": 35, "magnetic_order": "none"}, "notes_on_the_results": {"notes": ["The remaining notes are on the crystal's structure and ground state.", "Learned potentials relaxed some other structures of this formula and put them higher, and DFT didn't calculate them, so one may still be lower."]}, "run_times": {"this_property": ["r²SCAN single point with band energies, 5 runs (28 atoms, 24 k-points): from 13 s (bands at 52 k-points) to 47 s (bands at 320 k-points) on 16 vCPUs (AMD EPYC), summing to 2.5 min.", "BoltzTraP2, band interpolation and Boltzmann transport (28 atoms, 6 bands, 562 irreducible k-points): 4 s on 4 vCPUs (AMD EPYC).", "Together these used 41 vCPU-minutes."]}}